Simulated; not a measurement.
{"formula": "GdCu2InO4", "space_group": "P-3m1", "property": "magnetocrystalline anisotropy and orbital moments", "method": {"name": "r²SCAN with spin–orbit coupling, in the projected form, by second variation, and then self-consistently", "program": "dft", "known_error": "On insulators of Gd and Eu in our tests, the results that passed our checks missed the measured anisotropy by up to 0.4 meV for each such atom. r²SCAN has no unique form for spins that can tilt. On 60 random magnets with small cells, in the DFT code but with older PAW data and coarser k-meshes, the spin–orbit part in its multicollinear form, which we trust less, differed from the projected form's by a median of 21%, and had the other sign for 6."}, "notes": ["These values belong to the calculated collinear order, which may well not be the real one, and another order would have others.", "A half-filled f shell has next to no orbital moment, so its own anisotropy is small. In our tests on gadolinium and on compounds of it and of europium, the results that passed our checks missed the measured anisotropy by up to 0.4 meV for each such atom in insulators, in r²SCAN, and by up to 1.8 in metals, in PBEsol.", "The anisotropy is for 0 K, and includes the dipolar energy. We haven't tested the orbital moments against measurements.", "The remaining notes are on the crystal's structure and ground state.", "r²SCAN binds monovalent Cu in oxides too weakly against divalent Cu and the metal, by about 0.1 eV for each Cu atom in our test against measurement. So it makes Cu₂O unstable against CuO and Cu, though the real one is stable.", "The gap of an oxide of Zn, Cd, In or tetravalent Sn in r²SCAN is often half the real one.", "r²SCAN can choose the wrong magnetic order, or give one to a crystal that really has none."], "structure": {"cell": {"a": 3.47, "c": 11.423}, "sites": [["Gd", "1a", 0, 0, 0], ["Cu", "2d", "1/3", "2/3", 0.2548], ["In", "1b", 0, 0, 0.5], ["O", "2d", "1/3", "2/3", 0.0966], ["O", "2d", "1/3", "2/3", 0.4142]], "relaxed_in": "r²SCAN", "starting_structure": "a calculated one from the Open Quantum Materials Database"}, "values": {"anisotropy_constant_MJ_per_m3": 0.19, "anisotropy_energy_meV_per_magnetic_atom": 0.14, "easy_axis": "[−0.07 −0.14 1]", "hard_axis": "[0.50 1 0.01]", "direction_is_clear_of_the_known_error": false, "orbital_moments_μB": {"spins along [−0.07 −0.14 1]": {"Gd": 0.019}, "spins along a": {"Gd": 0.017}}}, "ground_state": {"method": "r²SCAN", "program": "dft", "energy_above_hull_meV_per_atom": 58, "magnetic_order": "antiferromagnetic"}, "notes_on_the_results": {"notes": ["In the calculated order, spins are opposed in 2/3 of the Gd–Gd pairs at 3.47 Å. The real crystal's pattern can be another.", "Spin–orbit coupling is added to the collinear state by second variation, and then self-consistently. In r²SCAN the spin moments within atomic spheres are Gd ±6.83 μB. Without spin–orbit coupling, and on a rough k-mesh, the gap is about 0.9 eV. With the coupling, the narrowest in the self-consistent runs is 0.85 eV.", "The easiest direction comes out as [−0.07 −0.14 1]. Spins along a cost 0.142 meV per magnetic atom more, and along [0.50 1 0.01], the hardest, 0.480. The barrier between the first two is K = 0.191 MJ/m³. K is less than semilocal functionals can miss by for half-filled f shells, so which direction is easier isn't settled. The order has less symmetry than the crystal, and this is for the domain whose spins are reversed by the shortest step along [110] and kept by that along a.", "In meV per magnetic atom, the energy along a less that along [−0.07 −0.14 1] is made of +0.225 from spin–orbit coupling in second variation, −0.010 from making it self-consistent and −0.074 from the dipolar fields between the atoms (without a sample's shape). Half the change in each element's spin–orbit energy is Gd +0.136, Cu +0.054, In +0.000, O +0.016. That splits what two elements cause together equally between them, and would add up to the first part if second order were exact.", "Orbital moments are means over a site's atoms, projected on orthogonalised (Löwdin) atomic orbitals, in second variation, and positive where parallel to the atom's spin.", "The dipolar part is summed over the spin density of the run without spin–orbit coupling. It leaves out each atom's field on itself, taking an atom to be all the points that lie nearest to it. With touching spheres as the atoms, it would be −0.071 meV per magnetic atom, in place of −0.074.", "In its projected form, r²SCAN sees the spin density only along the direction that is being tested, so a tilt of the spins away from that direction has no exchange field.", "The finest k-mesh has 512 points, with a smearing of 0.05 eV. The directions are compared by their free energies at that smearing. The PAW data and the cutoff, of 594 eV, are the defaults of the DFT code."]}, "run_times": {"this_property": ["r²SCAN single point (16 atoms, 64 k-points, spin-polarised): 16 s on 16 vCPUs (Intel Xeon).", "NumPy and SciPy, dipolar sum over the spin density: 7 s on 16 vCPUs (Intel Xeon).", "r²SCAN single point with force-theorem magnetic anisotropy, continued from the converged state, 2 runs (16 atoms, 64 k-points, spin-polarised): 54 s and 2.7 min (512-point k-mesh for the non-self-consistent bands) on 16 vCPUs (Intel Xeon).", "r²SCAN+SOC single point, 4 runs (16 atoms, 512 k-points, non-collinear): 4.2 to 4.8 min each on 16 vCPUs (Intel Xeon), summing to 18 min.", "Together these used 6.0 vCPU-hours."]}}